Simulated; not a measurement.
{"formula": "BaCaPtAl", "space_group": "R3m", "property": "orbital make-up of the electronic states", "method": {"name": "r²SCAN+rVV10, with Löwdin's projections of the states", "program": "our DFT code", "known_error": "In our tests on 61 crystals, our DFT code and VASP agreed within 0.05 eV on a centre and 1 point on a share nine times in ten, but another choice of orbitals often changes a share by 10 to 60% of itself, and typically moves a centre by 0.1 eV, or by 0.3 for an early metal's d and 0.7 for a metal's p."}, "notes": ["Our DFT code projects the states on free atoms' orbitals, made orthogonal by Löwdin's method, and our own script averages over energy, so counts and shares are approximate.", "A shell's centre is the mean energy of the middle 80% of its filled states, over all its element's atoms, and its marks are the means around their 10% and 90% points. Its count includes its share of the bonds, so a formally empty shell has one too.", "Energies are from the Fermi level, and states are counted down to −12 eV, or −17 for Ba 5p and Al 3p. A shell may have gaps between its marks, so its centre is a mean and needn't be a level. Weight in a distant band can pull a mark far out, and the centre too.", "Densities of states are of both spins, and are converged to about 5%, except beside narrow peaks and in dips. Those at the Fermi level are averaged over about 0.1 eV, so beside a steep edge they take in its tail.", "The rest of the states lies in shells that aren't named, such as most elements' outer s, or in no orbital, as between the atoms. Most metals' empty p shells aren't projected on, so their neighbours' counts and shares take in part of that weight.", "The empty d shells of Ba and Ca are projected on for the shares, and not for the counts.", "The d shells of Ba and Ca are wide enough to take in part of the neighbours' states, so their weight at the Fermi level can be too high.", "These states are calculated without spin–orbit coupling, which would split Ba 5p and Pt 5d."], "caution": "The crystal's structure or ground state is in some doubt; see the notes after the results.", "structure": {"cell": {"a": 4.311, "c": 24.365}, "sites": [["Ba", "3a", 0, 0, 0], ["Ca", "3a", 0, 0, 0.1772], ["Pt", "3a", 0, 0, 0.4339], ["Al", "3a", 0, 0, 0.7647]], "relaxed_in": "r²SCAN+rVV10", "starting_structure": "a calculated one from the Alexandria database"}, "values": {"filled_shells": {"Ba 5p": {"electrons_per_atom": 6.0, "centre_eV": -14.21, "lower_mark_eV": -14.5, "upper_mark_eV": -14.1}, "Pt 5d": {"electrons_per_atom": 9.3, "centre_eV": -3.54, "lower_mark_eV": -4.6, "upper_mark_eV": -2.7}, "Al 3p": {"electrons_per_atom": 2.6, "centre_eV": -2.57, "lower_mark_eV": -5.3, "upper_mark_eV": -0.2}}, "states_at_the_fermi_level_per_eV_per_atom": 0.75, "mean_states_per_eV_per_atom_in_ranges_from_the_fermi_level": {"−1.5 to 0 eV": 0.52, "−0.3 to 0 eV": 0.85, "0 to 0.3 eV": 0.87, "0 to 1.5 eV": 0.95}, "shares_at_the_fermi_level_percent": {"Ba 5d": 30, "Al 3p": 30, "Ca 3d": 13, "Pt 5d": 8, "the rest": 19}, "states_at_the_fermi_level_per_eV_per_atom_of_its_element": {"Ba 5d": 0.91, "Ca 3d": 0.4, "Pt 5d": 0.23, "Al 3p": 0.9}}, "ground_state": {"method": "r²SCAN+rVV10", "program": "our DFT code", "energy_above_hull_meV_per_atom": 106, "magnetic_order": "ferromagnetic", "kind_of_order_is_decided_in_this_method": false}, "notes_on_the_results": {"notes": ["Within 1.5 eV of the Fermi level the density of states, per eV and atom and averaged over about 0.1 eV, is highest (1.36) at +1.15 eV. Within 1.5 eV of the Fermi level it is lowest (0.23) at −1.35 eV.", "The remaining notes are on the crystal's structure and ground state.", "The magnetic order is undecided, since no order with opposed spins was tried. DFT often gives a metal weak moments that the real one lacks, so this one's may not be real."]}, "run_times": {"this_property": ["Our DFT code, r²SCAN+rVV10 single point with density of states, 4 runs (4 atoms, 10×10×10 k-mesh, 18×18×18 k-mesh for the density of states, spin-polarised): 44 to 80 s each on 16 vCPUs (AMD EPYC), summing to 4.1 min.", "Of these, the runs added for the analysis of the shells (methods run: r²SCAN+rVV10) used 33 vCPU-minutes.", "Of these, the runs added for the analysis of the Fermi level (methods run: r²SCAN+rVV10) used 33 vCPU-minutes.", "A calculation may also rest on runs that weren't added for it."]}}